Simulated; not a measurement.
{"formula": "BeNH", "space_group": "P4/nmm", "property": "refractive index and optical absorption", "method": {"name": "r²SCAN+rVV10 by independent particles, moved to HSE06's gap, without excitons, local fields, phonons or spin–orbit coupling", "program": "dft", "known_error": "In our tests on 54 crystals with direct gaps over 1.2 eV, it missed the refractive index measured below the gap by 3% on average, while Abbe numbers were about a quarter too high, and absorption near the edge was often only half the measured."}, "notes": ["Local fields would lower the index and the absorption most for light polarised perpendicular to its layers. In our tests on four layered semiconductors, that index less the one within the layers was 0.2 to 0.6 too high, so a large birefringence may be half the real one, and a small one many times too small or of the wrong sign.", "The remaining notes are on the crystal's structure and ground state.", "The gap in r²SCAN+rVV10 is typically 20 to 30% too narrow, by our tests."], "structure": {"origin_choice": 2, "cell": {"a": 3.064, "c": 4.52}, "sites": [["Be", "2a", 0.75, 0.25, 0], ["N", "2c", 0.25, 0.25, 0.179], ["H", "2c", 0.25, 0.25, 0.4032]], "relaxed_in": "r²SCAN+rVV10", "starting_structure": "a calculated one from the Open Quantum Materials Database"}, "values": {"refractive_index_at_long_wavelengths": 1.77, "electronic_permittivity": 3.14, "refractive_index_at_589_nm": 1.79, "refractive_index_at_589_nm_by_polarisation": {"across c": 1.81, "along c": 1.76}, "birefringence_at_long_wavelengths": 0.044, "birefringence_at_589_nm": 0.05, "abbe_number": 57, "onset_of_direct_absorption_at_1_per_μm_eV": 5.74, "onset_above_band_gap_eV": 1.09, "onset_of_direct_absorption_at_10_per_μm_eV": 7.14, "direct_absorption_at_589_nm_per_μm": 0, "efficiency_of_an_ideal_solar_cell_0.5_μm_thick_by_direct_absorption_percent": 0.0}, "ground_state": {"method": "r²SCAN+rVV10", "program": "dft", "energy_above_hull_meV_per_atom": 0, "magnetic_order": "none"}, "notes_on_the_results": {"notes": ["Every transition is moved up by 0.79 eV, which makes the least direct gap 4.65 eV, as in HSE06. That is also its band gap.", "The transition across r²SCAN+rVV10's least direct gap, at Γ, is forbidden or nearly so: its Kane energy 2|p|²/m is under 0.01 eV. The first transition at that point whose mean Kane energy is 1 eV or more lies 1.07 eV higher.", "Direct absorption that is under 1 per μm, but can still matter in a thick piece, begins at the least direct gap of 4.65 eV.", "Some polarisation reaches 1 per μm at 5.73 eV, and at 6.77 eV all of them do, a spread of 1.04 eV. By axis, it is first reached at 5.73 eV across c and 6.77 eV along c.", "Up to 12 eV, the mean ε₂, smoothed by 0.1 eV, has a peak of 3.7 at 10.3 eV.", "The onsets share the error of HSE06's gap. In our tests on crystals other than halides to which it gave 4 to 6 eV, HSE06 missed 14 measured band gaps by 0.4 eV on average, nearly always too narrow, and 28 edges of absorption by as much, either way."]}, "run_times": {"this_property": ["HSE06 single point with band energies (6 atoms, 108 k-points, bands at 2 k-points): 5 s on 16 vCPUs (Intel Xeon).", "r²SCAN+rVV10 single point with independent-particle optics (6 atoms, 384 k-points, 192-point k-mesh for the optics, 21 bands, k·p interpolation between the k-points): 10 s on 4 vCPUs (AMD EPYC).", "r²SCAN+rVV10 single point with independent-particle optics (6 atoms, 384 k-points, 1 k-point for the optics, 10 empty bands): 5 s on 4 vCPUs (Intel Xeon).", "Together these used 2.3 vCPU-minutes."]}}